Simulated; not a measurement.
{"formula": "LaSnOTe2", "space_group": "P4/nmm", "property": "electric field gradients and quadrupole couplings", "method": {"name": "r²SCAN+rVV10", "program": "dft", "known_error": "In our tests on 74 crystals, 83 quadrupole couplings of various elements lay typically 10% from the measured ones, and within 25% four times in five, though small ones can be far off."}, "notes": ["The gradients are for atoms at rest. Vzz is the tensor's principal value of largest size. A coupling is the size of eQVzz/h, for the isotope's tabulated quadrupole moment Q (Stone, IAEA, INDC(NDS)-0833, 2021). A site's number counts its element's sites in the structure's order.", "Spin–orbit coupling is left out, which can move the gradients at and beside Sn and Te. In our tests it moved some heavy elements' by next to nothing, and Bi's in Bi₂Se₃ by over half."], "caution": "Some of these results are doubtful; see the notes after them.", "structure": {"origin_choice": 2, "cell": {"a": 4.152, "c": 16.263}, "sites": [["La", "2c", 0.25, 0.25, 0.0736], ["Sn", "2c", 0.25, 0.25, 0.6464], ["O", "2a", 0.75, 0.25, 0], ["Te", "2c", 0.25, 0.25, 0.4028], ["Te", "2c", 0.25, 0.25, 0.8154]], "relaxed_in": "r²SCAN+rVV10", "starting_structure": "a calculated one from the Alexandria database"}, "values": {"sites": {"La": {"Vzz_1e21_V_per_m2": 10.1, "asymmetry": 0.0, "Vzz_axis": "along c", "isotope": "139La", "quadrupole_coupling_size_MHz": 50.3, "highest_NQR_line_MHz": 10.8}, "Sn": {"Vzz_1e21_V_per_m2": -9.31, "asymmetry": 0.0}, "O": {"Vzz_1e21_V_per_m2": 0.91, "asymmetry": 0.0, "isotope": "17O", "quadrupole_coupling_size_MHz": 0.564, "highest_NQR_line_MHz": 0.169}, "Te1": {"Vzz_1e21_V_per_m2": -45.5, "asymmetry": 0.0}, "Te2": {"Vzz_1e21_V_per_m2": 44.4, "asymmetry": 0.0}}}, "ground_state": {"method": "r²SCAN+rVV10", "program": "dft", "energy_above_hull_meV_per_atom": 41, "magnetic_order": "none"}, "notes_on_the_results": {"notes": ["At Sn, O, Te1 and Te2, a coarser mesh of k-points may change the gradient by up to a quarter, or by 0.04 × 10²¹ V/m² where it is small.", "The remaining notes are on the crystal's structure and ground state.", "Spin–orbit coupling takes the ground state's density of states at the Fermi level from 0.19 to 0.23 per eV per atom."]}, "run_times": {"this_property": ["r²SCAN+rVV10 single point with electric field gradients, 2 runs (10 atoms): 15 s (676 k-points) and 20 s (1,452 k-points) on 16 vCPUs (AMD EPYC)."]}}